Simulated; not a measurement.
{"formula": "Li6ZnO4", "space_group": "P4_2/nmc", "property": "dielectric response", "method": {"name": "r²SCAN perturbation theory, at 0 K", "program": "dft", "known_error": "In our tests against measurements, in r²SCAN, electronic permittivities of main-group and closed-shell compounds were typically 4% too high (65 crystals), and static ones under 20 were 4% off (85, mostly measured at room temperature)."}, "notes": ["The indices and the reflectance, at normal incidence, hold well below the gap and above the vibrations, and the polarisability is by Clausius and Mossotti's relation. A single permittivity is a mean over directions, and the single index and the reflectance follow from the mean electronic permittivity. The principal indices are listed lowest first, and the birefringence is their spread.", "Tensors have x along a and y in the plane of a and b, and a Born tensor is that of the atom at its site's listed position, with a row for each direction of the field. An element's sites are numbered in the structure's order.", "The listed frequencies are harmonic, at Γ and transverse, with each degenerate set given once. Stability away from Γ wasn't calculated.", "The remaining notes are on the crystal's structure and ground state.", "The gap in r²SCAN is typically 20 to 30% too narrow, by our tests."], "values": {"static_permittivity": 8.29, "electronic_permittivity": 2.97, "ionic_permittivity": 5.32, "refractive_index": 1.72, "principal_refractive_indices": [1.699, 1.737, 1.737], "birefringence": 0.038, "reflectance_below_the_gap": 0.071, "electronic_polarisability_Å3_per_formula_unit": 9.21, "static_permittivity_tensor": [[8.78, 0, 0], [0, 8.78, 0], [0, 0, 7.31]], "electronic_permittivity_tensor": [[3.02, 0, 0], [0, 3.02, 0], [0, 0, 2.89]], "born_charges_e": [{"site": "Li1", "mean": 0.93, "tensor": [[0.95, 0, 0], [0, 0.94, 0], [0, 0, 0.91]]}, {"site": "Li2", "mean": 0.95, "tensor": [[0.95, -0.06, 0], [-0.06, 0.95, 0], [0.07, 0.07, 0.96]]}, {"site": "Zn", "mean": 1.77, "tensor": [[1.88, 0, 0], [0, 1.88, 0], [0, 0, 1.56]]}, {"site": "O", "mean": -1.86, "tensor": [[-1.73, 0, 0], [0, -2.05, -0.26], [0, -0.2, -1.81]]}], "infrared_active_frequencies_cm-1": [194, 213, 239, 302, 311, 401, 404, 462, 470, 506, 525, 671, 696], "permittivity_that_each_adds": [0.14, 1.24, 0.21, 0.29, 0.22, 0.22, 0.16, 1.18, 0.36, 0.82, 0.42, 0.0, 0.05], "other_optical_frequencies_cm-1": [137, 166, 214, 239, 268, 270, 280, 293, 294, 318, 345, 373, 379, 400, 404, 404, 409, 433, 442, 458, 477, 482, 482, 505, 527, 575, 583, 590, 595, 596, 664, 694, 694], "highest_polar_longitudinal_frequency_cm-1": 741}, "structure": {"origin_choice": 2, "cell": {"a": 6.486, "c": 4.621}, "sites": [["Li", "4d", 0.25, 0.25, 0.2063], ["Li", "8f", 0.532, 0.468, 0.25], ["Zn", "2a", 0.75, 0.25, 0.75], ["O", "8g", 0.25, 0.0134, 0.4669]], "relaxed_in": "r²SCAN", "starting_structure": "a calculated one from the Materials Project"}, "ground_state": {"method": "r²SCAN", "program": "dft", "energy_above_hull_meV_per_atom": 0, "magnetic_order": "none"}, "notes_on_the_results": {"notes": ["Of the 5.32 that the ions add to the mean permittivity, 1.24 comes from the vibration at 213 cm⁻¹ (kinetic energy 37% O, 33% Zn and 30% Li), 1.18 from that at 462 cm⁻¹ (62% Li and 38% O) and 0.82 from that at 506 cm⁻¹ (50% O and 49% Li). The lowest vibration that adds 0.1 or more is at 194 cm⁻¹ (59% Zn, 25% O and 16% Li), and adds 0.14. The polar vibrations' mean frequency, weighted by what each adds and taken over inverse squares, is 312 cm⁻¹.", "The lowest optical vibration's kinetic energy is 95% Zn, and the highest one's 98% Li.", "The structure's symmetry forbids piezoelectricity."]}, "run_times": {"this_property": ["r²SCAN DFPT Γ-point phonons, permittivity and Born charges with their ground state (22 atoms, 48 k-points, further k-points of its own for the field's response): 44 s on 4 vCPUs (AMD EPYC 9R45)."]}}